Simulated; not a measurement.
{"formula": "YTaO4", "space_group": "P2/c", "property": "an insulator's quasiparticle gap, as photoemission measures it", "method": {"name": "G₀W₀, starting from the crystal as relaxed in r²SCAN", "program": "dft", "settings": {"start": "r²SCAN"}, "as_run": ["G₀W₀ from r²SCAN, by the DFT code, on the structure that r²SCAN relaxed in the DFT code, with the screening's full dependence on frequency and without spin–orbit coupling or phonons."], "by_quantity": ["band gap, least direct gap: G₀W₀ from r²SCAN"], "in_general": "One step of many-body perturbation theory corrects a starting functional's band edges for screened exchange and correlation. Excitons, phonons and spin–orbit coupling, which usually lower absorption edges, are left out. Started from r²SCAN it averaged 0.1 eV above 24 simple solids' measured gaps, and started from HSE06 0.3, scattering by 0.2. From r²SCAN, shallow filled d levels left gaps too narrow, by 1.4 eV in CuCl and 0.5 in ZnO, probably partly because our basis is incomplete. The DFT code calculates the quasiparticle levels. Our own scripts extrapolate them in plane waves and k-points, interpolate the corrections onto the crystal's denser bands, and for heavy atoms may estimate spin–orbit coupling from its effect in r²SCAN."}, "notes": ["G₀W₀ from r²SCAN, by the DFT code, on the structure that r²SCAN relaxed in the DFT code, with the screening's full dependence on frequency and without spin–orbit coupling or phonons."], "caution": "Some of these results are doubtful; see the notes after them.", "values": {"band_gap_by_G₀W₀_from_r²SCAN_in_eV": 6.3, "least_direct_gap_by_G₀W₀_from_r²SCAN_in_eV": 6.74, "excess_of_the_least_direct_gap_over_the_band_gap_by_G₀W₀_from_r²SCAN_in_eV": 0.43}, "structure": {"cell": {"a": 5.115, "b": 5.459, "c": 5.305, "beta": 96.46}, "sites": [["Y", "2e", 0, 0.234, 0.25], ["Ta", "2f", 0.5, 0.6947, 0.25], ["O", "4g", 0.2512, 0.0841, 0.5994], ["O", "4g", 0.2683, 0.4367, 0.9925]], "relaxed_in": "r²SCAN", "starting_structure": "a measured one from the Crystallography Open Database"}, "notes_on_the_results": {"notes": ["Band gap by G₀W₀: 6.30 eV, indirect, from Γ to a point near k = (0.34, 0.5, 0.36). The least direct gap is 6.74 eV, at a point near k = (0.23, 0.29, 0.26). Here k is in the reciprocal axes of the conventional cell.", "In r²SCAN, G₀W₀'s two edge states lie 4.59 eV apart. With bare exact exchange in place of r²SCAN's exchange and correlation they would lie 15.0 eV apart, so screening takes back 8.7 eV. The quasiparticles' weights Z are 0.77 at the top and 0.82 at the bottom.", "Convergence: 32 k-points, with the screening and the empty bands cut off at 100 eV, give an unconverged 5.95 eV. Extrapolating the mesh, from 16 and 32 points, changes that by +0.01 eV. Extrapolating the basis, by runs with harder PAW files and cutoffs of up to 260 eV on a coarser mesh, and by a remainder that is fitted to higher cutoffs in small cells, changes it by +0.35 eV. An edge lies between the mesh's points, where the correction is interpolated. The numerical error is about ±0.08 eV, mostly from the basis.", "Spin–orbit coupling narrows r²SCAN's gap by 0.02 eV, and with its effect on each edge G₀W₀ would give about 6.28 eV."], "on_the_method": {"caveats": ["An edge lies between the mesh's points, where the correction is interpolated. The numerical error is about ±0.08 eV, mostly from the basis."], "uncertainty_of_the_calculation": {"band gap": "0.08 eV"}}}, "run_times": {"this_calculation": ["G₀W₀@r²SCAN quasiparticle energies with their ground state, 6 runs (12 atoms): from 9 s (4 k-points, 382 bands, 100 eV screening cutoff) to 1.8 min (4 k-points, 1,463 bands, 260 eV screening cutoff) on 4 vCPUs (AMD EPYC), summing to 4.2 min.", "r²SCAN single point with band energies, 2 runs (12 atoms, 72 k-points): 8 s (bands at 3 k-points) and 10 s (bands at 10 k-points) on 4 vCPUs (AMD EPYC).", "r²SCAN+SOC single point with band energies (12 atoms, 72 k-points, with a search for the band edges over many further k-points): 7 s on 16 vCPUs (AMD EPYC).", "Together these used 20 vCPU-minutes."]}}